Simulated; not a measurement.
{"formula": "C16H12CdN10O6", "space_group": "P-1", "property": "refractive index and optical absorption", "method": {"name": "r²SCAN+rVV10 by independent particles, moved to HSE06's gap, without excitons, local fields, phonons or spin–orbit coupling", "program": "dft", "known_error": "In our tests on 54 crystals with direct gaps over 1.2 eV, it missed the refractive index measured below the gap by 3% on average, while Abbe numbers were about a quarter too high, and absorption near the edge was often only half the measured."}, "notes": ["Local fields would lower the index and the absorption most for light polarised perpendicular to its chains.", "The onsets share the error of HSE06's gap. In our tests on 150 semiconductors to which it gave 1 to 4 eV, HSE06 missed the measured gap by 0.3 eV on average, and was up to about 1 eV too narrow in ionic ones.", "The remaining notes are on the crystal's structure and ground state.", "The gap in r²SCAN+rVV10 is typically 20 to 30% too narrow, by our tests."], "caution": "The crystal's structure or ground state is in some doubt; see the notes after the results.", "values": {"refractive_index_at_long_wavelengths": 1.84, "electronic_permittivity": 3.47, "refractive_index_at_589_nm": 1.94, "refractive_index_at_589_nm_by_polarisation": {"at 13° from c": 1.53, "at 29° from b": 1.92, "at 22° from a": 2.36}, "birefringence_at_long_wavelengths": 0.662, "birefringence_at_589_nm": 0.829, "abbe_number": 9.9, "onset_of_direct_absorption_at_1_per_μm_eV": 3.18, "onset_above_band_gap_eV": 0.08, "onset_of_direct_absorption_at_10_per_μm_eV": 3.23, "direct_absorption_at_589_nm_per_μm": 0, "efficiency_of_an_ideal_solar_cell_0.5_μm_thick_by_direct_absorption_percent": 2.9}, "structure": {"cell": {"a": 7.627, "b": 7.358, "c": 9.392, "alpha": 81.18, "beta": 66.37, "gamma": 80.09}, "sites": [["Cd", "1a", 0, 0, 0], ["C", "2i", 0.1793, 0.8366, 0.4277], ["C", "2i", 0.2336, 0.4165, 0.7424], ["C", "2i", 0.2289, 0.2614, 0.0746], ["C", "2i", 0.3753, 0.5254, 0.7142], ["C", "2i", 0.3801, 0.7406, 0.3645], ["C", "2i", 0.4494, 0.7739, 0.9683], ["C", "2i", 0.4698, 0.1586, 0.6642], ["C", "2i", 0.4333, 0.5535, 0.3361], ["O", "2i", 0.1496, 0.1302, 0.7456], ["O", "2i", 0.1395, 0.5081, 0.3429], ["O", "2i", 0.3273, 0.2674, 0.3838], ["N", "2i", 0.0728, 0.2254, 0.1053], ["N", "2i", 0.2824, 0.2339, 0.7186], ["N", "2i", 0.2962, 0.8444, 0.9776], ["N", "2i", 0.2892, 0.4353, 0.3567], ["N", "2i", 0.3908, 0.3224, 0.0371], ["H", "2i", 0.0814, 0.4647, 0.7848], ["H", "2i", 0.0851, 0.7529, 0.5259], ["H", "2i", 0.1165, 0.8602, 0.3394], ["H", "2i", 0.1803, 0.9687, 0.4656], ["H", "2i", 0.3347, 0.6699, 0.736], ["H", "2i", 0.4917, 0.0136, 0.6462]], "relaxed_in": "r²SCAN+rVV10", "starting_structure": "a measured one from the Crystallography Open Database"}, "ground_state": {"method": "r²SCAN+rVV10", "program": "dft", "energy_above_hull_meV_per_atom": 473, "magnetic_order": "none"}, "notes_on_the_results": {"notes": ["Every transition is moved up by 0.89 eV, which makes the least direct gap 3.16 eV, as in HSE06. The band gap in HSE06 is 3.10 eV, and without phonons nothing is absorbed between the two.", "The transition across r²SCAN+rVV10's least direct gap, at Γ, is forbidden or nearly so: its Kane energy 2|p|²/m is under 0.01 eV. No transition at that point up to 3.0 eV higher has a mean Kane energy of 1 eV. But absorption is strong just above that gap, so the transition across the least direct gap doesn't describe the edge.", "The polarisations' onsets lie close together: their spread, from where one reaches 1 per μm to where all do, is 0.06 eV.", "Up to 10 eV, the mean ε₂, smoothed, has 5 peaks, of which the lowest in energy and the most prominent are 4.1 at 3.5 eV, 2.1 at 5.2 eV, 5.3 at 6.7 eV and 2.7 at 7.2 eV.", "The mean indices, the absorption, its onsets and the efficiency are from n and k averaged over the three principal polarisations, whose permittivities are the eigenvalues of the complex tensor. The electronic permittivity is the mean of those eigenvalues in the static limit, and so needn't be the mean index squared.", "Sunlight (AM1.5G) offers 1.3 mA/cm² above the band gap of 3.10 eV, of which a film 500 nm thick on a mirror, with no reflection at its front, absorbs 1.1 by direct transitions. With only the radiative loss of a perfect absorber with that gap, a film's efficiency would be 2.9%.", "The remaining notes are on the crystal's structure and ground state.", "The crystal's relaxation moved far from the starting structure.", "Its volume ends 8% smaller than in the measured structure from which it began. The calculation leaves out thermal and zero-point expansion."]}, "run_times": {"this_property": ["HSE06 single point with band energies (45 atoms, 3×3×3 k-mesh, bands at 8 k-points): 35 s on 32 vCPUs (AMD EPYC).", "r²SCAN+rVV10 single point with independent-particle optics, 2 runs (45 atoms, 36 k-points): 28 s (1 k-point for the optics, 60 empty bands) and 8.3 min (113 empty bands) on 16 vCPUs (AMD EPYC).", "Together these used 2.7 vCPU-hours."]}}